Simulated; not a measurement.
{"material": "amorphous Ge₄₁As₂₁Te₂₂Se₁₆", "nominal_atomic_percent": {"As": 21.0, "Ge": 41.0, "Se": 16.0, "Te": 22.0}, "how_its_cells_were_made": "A learned potential (a NEP) cooled 6 melts of about 100 atoms (starting temperature 1200 K) at 0.7 K/ps, under 0.3 GPa, and another, PET-MAD, annealed them. VASP, in r²SCAN+rVV10 without spin, then relaxed each glass's atoms and volume at 0 K. The melts were cooled under a load, which was chosen to bring six trial glasses near their measured densities. So fast a quench leaves more disorder than a real glass has, and the composition may really crystallise or unmix.", "cell": "Number 5 of 6. One cell's values scatter about the glass's.", "atoms_in_the_cell": {"As": 20, "Ge": 40, "Se": 16, "Te": 22}, "structure": {"method": "A learned potential's quench, last relaxed in r²SCAN+rVV10 by our DFT code.", "cubic_cell_side_angstrom": 14.054, "positions_angstrom": {"As": [[11.57, 11.98, 12.49], [1.37, 12.13, 5.31], [4.65, 13.29, 4.96], [10.93, 6.78, 12.81], [2.88, 12.33, 12.57], [6.08, 10.3, 10.86], [2.38, 12.87, 8.94], [9.9, 3.94, 0.65], [0.36, 0.34, 0.12], [1.98, 0.78, 7.5], [0.16, 6.76, 8.11], [6.1, 9.91, 8.32], [8.95, 3.94, 10.67], [2.94, 1.97, 11.45], [5.96, 1.49, 8.19], [5.69, 12.3, 8.0], [0.55, 1.37, 11.92], [13.98, 10.37, 6.1], [13.65, 2.89, 9.48], [6.28, 2.87, 13.33]], "Ge": [[8.93, 8.27, 12.48], [10.39, 5.24, 2.83], [8.16, 4.42, 12.97], [5.58, 3.87, 8.11], [10.8, 6.3, 5.54], [0.44, 13.34, 10.49], [13.26, 5.24, 9.91], [13.27, 10.35, 2.04], [12.85, 2.92, 7.18], [0.84, 7.88, 12.21], [11.36, 9.99, 14.04], [3.49, 10.78, 4.99], [4.82, 12.8, 14.02], [12.01, 14.0, 13.77], [10.81, 5.59, 10.66], [7.08, 6.66, 12.83], [3.83, 9.13, 13.85], [12.06, 3.6, 13.29], [13.82, 9.0, 4.05], [2.75, 6.21, 4.55], [10.43, 12.14, 9.57], [6.85, 12.52, 5.77], [6.72, 11.66, 1.71], [9.43, 8.69, 4.43], [13.02, 6.71, 4.38], [0.63, 5.61, 5.82], [11.8, 11.5, 5.59], [11.92, 0.64, 7.44], [5.69, 4.25, 5.68], [2.05, 2.59, 9.2], [3.74, 10.26, 11.63], [3.7, 13.76, 10.79], [7.33, 1.66, 3.37], [8.26, 1.99, 6.92], [7.14, 5.23, 9.48], [8.94, 1.84, 1.44], [10.03, 7.28, 9.06], [5.63, 13.94, 2.8], [4.25, 1.12, 6.48], [3.9, 4.78, 0.64]], "Se": [[8.49, 0.15, 5.13], [8.74, 10.27, 13.7], [5.65, 6.47, 10.93], [7.76, 3.72, 4.55], [6.08, 3.79, 1.5], [1.59, 8.44, 0.34], [10.91, 4.28, 7.11], [11.3, 1.54, 12.17], [4.24, 10.82, 1.54], [3.95, 2.88, 4.86], [12.13, 13.83, 5.27], [9.11, 9.13, 10.23], [2.39, 4.93, 2.56], [13.91, 11.56, 12.02], [7.64, 0.94, 13.7], [12.82, 12.81, 8.76]], "Te": [[2.32, 8.6, 3.57], [0.73, 5.3, 12.03], [2.12, 8.85, 10.13], [8.08, 6.64, 7.48], [12.42, 8.67, 11.71], [0.26, 3.11, 5.09], [0.74, 12.4, 2.73], [9.73, 0.7, 8.89], [3.69, 0.75, 1.29], [10.7, 0.07, 1.96], [12.84, 6.02, 1.91], [13.84, 2.71, 1.09], [11.98, 8.12, 7.51], [5.23, 6.7, 5.1], [3.67, 9.55, 7.43], [7.04, 10.3, 4.34], [6.38, 12.94, 10.57], [5.41, 7.22, 0.77], [9.82, 10.9, 7.16], [3.19, 4.83, 8.53], [10.82, 10.85, 3.25], [8.74, 7.28, 2.31]]}}, "density": {"method": "The volume that VASP's r²SCAN+rVV10 gave after the learned potential's quench.", "known_error": "It was about 4% under the measured density in 32 chalcogenide glasses and films.", "g_per_cm3": 5.07}, "thermal_conductivity": {"method": "Calculated by the harmonic theory of Allen and Feldman, in r²SCAN+rVV10 without spin, by our plane-wave PAW DFT code. That relaxed the cell's atoms again at its volume, to 0.003 eV/Å, and found its force constants by perturbation theory, at 300 eV and Γ. They were interpolated to 4×4×4 wavevectors. The long-ranged forces of the Born charges are left out in this cell, and the levels there are smeared by 0.05 eV. A mode's diffusivity sums its couplings to the others by the heat flux, and we gave that sum's delta function a Gaussian's standard deviation of 0.41 meV, which is four spacings of the lower half of the modes. The modes have Bose–Einstein statistics, and the structure is frozen at every temperature. Anharmonicity, the long free paths of sound waves, any electrons' heat and a film's interfaces are left out.", "known_error": "It usually reads low, and it failed its check on changes. For about 35 chalcogenide glasses and films at room temperature, it gave a median of about 0.75 of the measured value, and 0.6 to 1.15 for eight in ten. Most bulk selenides read about 0.7, as did Ge₂Sb₂Te₅, the best-measured film, while one laboratory's films and two Te-rich glasses mostly read high. It followed the changes among bulk Ge–Ga–Se glasses, but among like tellurides it did worse than assuming none. Other temperatures are unchecked, and many such glasses soften or crystallise below 600 K.", "at_300_k_w_per_m_k": 0.166, "along_x_y_and_z_at_300_k_w_per_m_k": [0.162, 0.176, 0.161], "by_temperature_w_per_m_k": {"100 K": 0.15, "150 K": 0.16, "200 K": 0.163, "250 K": 0.165, "300 K": 0.166, "400 K": 0.167, "500 K": 0.168, "600 K": 0.168}, "notes_on_the_results": {"cautions": ["Its response to a field was very uneven, or off by over 10% by the program's estimate, so it was run again without the field."]}}, "run_times": ["r²SCAN+rVV10 relaxation, perturbation theory with a field and Allen–Feldman sums in our DFT code (98 atoms): 945 s on 16 vCPUs (AMD EPYC).", "r²SCAN+rVV10 relaxation, perturbation theory and Allen–Feldman sums in our DFT code (98 atoms): 754 s on 16 vCPUs (AMD EPYC)."]}